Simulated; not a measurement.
{"material": "amorphous Si₈₁Y₁₃La₆ oxide", "nominal_atomic_percent": {"La": 2.07, "O": 65.58, "Si": 27.88, "Y": 4.48}, "how_its_cells_were_made": "The learned potential PET-MAD-S 1.6 cooled 6 melts of about 99 atoms (starting temperature 3800 to 4300 K) at 84 to 96 K/ps, with its pressure corrected to DFT's, to 45% of their starting temperature, and then to 300 K in a few ps. VASP, in r²SCAN+rVV10 without spin, then relaxed each glass's atoms and volume at 0 K. Springs kept the hot anions from pairing. So fast a quench leaves more disorder than a real glass has, and the composition may really crystallise or unmix.", "cell": "Number 5 of 6. One cell's values scatter about the glass's.", "atoms_in_the_cell": {"La": 2, "O": 65, "Si": 28, "Y": 4}, "structure": {"method": "A learned potential's quench, last relaxed in r²SCAN+rVV10 by our DFT code.", "cubic_cell_side_angstrom": 11.172, "positions_angstrom": {"La": [[1.72, 9.32, 10.5], [10.62, 0.41, 8.44]], "O": [[9.33, 1.97, 9.42], [9.66, 7.38, 10.82], [6.99, 3.07, 10.13], [4.9, 4.42, 4.96], [7.7, 10.78, 5.75], [3.78, 3.19, 1.7], [5.02, 8.6, 5.28], [0.77, 10.16, 6.1], [6.06, 9.96, 8.28], [7.41, 8.29, 6.48], [0.07, 8.13, 8.73], [5.32, 1.16, 0.99], [8.8, 1.8, 3.73], [8.65, 10.07, 8.68], [3.88, 0.43, 7.46], [10.76, 5.11, 10.09], [2.65, 8.03, 8.51], [5.28, 2.03, 3.52], [8.42, 5.02, 0.12], [10.62, 9.91, 10.64], [1.32, 5.76, 8.25], [4.38, 8.09, 2.66], [3.89, 4.3, 10.52], [6.07, 4.27, 1.01], [7.14, 1.14, 8.23], [0.89, 7.52, 6.42], [5.81, 9.65, 1.04], [1.93, 7.41, 2.06], [7.49, 0.24, 2.0], [8.25, 2.64, 1.25], [9.86, 4.03, 3.19], [9.05, 5.96, 7.41], [7.91, 3.67, 7.85], [9.75, 8.84, 6.11], [9.18, 3.85, 5.64], [9.09, 6.47, 3.48], [3.12, 9.92, 4.08], [8.14, 9.22, 0.34], [10.43, 10.73, 4.08], [2.78, 7.3, 4.51], [6.15, 2.46, 5.92], [3.26, 0.75, 2.41], [1.64, 0.06, 9.05], [3.52, 7.93, 0.06], [1.51, 0.83, 4.39], [10.21, 9.06, 1.87], [3.53, 1.77, 9.75], [7.23, 3.83, 3.88], [5.51, 6.68, 7.12], [6.34, 7.64, 10.5], [1.18, 10.48, 2.24], [7.11, 7.41, 1.95], [0.43, 8.38, 4.09], [10.68, 1.23, 6.27], [1.57, 3.46, 9.42], [0.55, 5.84, 3.76], [3.81, 10.29, 9.85], [10.65, 3.88, 7.8], [3.83, 3.77, 8.0], [8.09, 8.82, 3.98], [6.67, 6.72, 4.55], [3.99, 5.77, 1.54], [10.04, 0.6, 1.75], [10.62, 5.79, 1.43], [6.99, 0.11, 10.51]], "Si": [[4.45, 4.4, 0.86], [3.21, 3.32, 9.4], [7.24, 10.8, 8.99], [10.72, 10.49, 2.49], [0.17, 8.72, 5.65], [2.28, 11.07, 3.31], [8.75, 3.36, 4.17], [3.26, 0.37, 8.93], [9.24, 4.4, 7.16], [10.32, 5.54, 2.99], [3.86, 8.47, 4.14], [8.65, 1.35, 2.17], [5.84, 3.22, 4.5], [0.21, 0.3, 5.23], [1.29, 7.35, 7.98], [7.72, 7.33, 3.45], [6.4, 11.14, 0.83], [6.79, 8.38, 0.67], [6.1, 7.49, 5.88], [3.5, 7.3, 1.52], [9.7, 8.94, 0.33], [1.43, 7.18, 3.61], [8.26, 9.35, 5.5], [7.91, 2.44, 8.95], [0.5, 4.54, 8.88], [9.84, 5.78, 0.04], [7.45, 3.73, 0.37], [4.43, 1.8, 2.16]], "Y": [[5.78, 0.39, 6.48], [5.48, 4.43, 7.01], [9.11, 7.89, 8.31], [4.74, 8.38, 9.22]]}}, "density": {"method": "The volume that VASP's r²SCAN+rVV10 gave after the learned potential's quench.", "known_error": "It was 4% from the measured density (root mean square) in 45 oxide glasses and dense films.", "g_per_cm3": 2.93}, "thermal_conductivity": {"method": "Calculated by the harmonic theory of Allen and Feldman, in r²SCAN+rVV10 without spin, by our plane-wave PAW DFT code. That relaxed the cell's atoms again at its volume, to 0.003 eV/Å, and found its force constants by perturbation theory, at 500 eV and Γ. They were interpolated to 4×4×4 wavevectors, with the long-ranged forces of the Born charges. A mode's diffusivity sums its couplings to the others by the heat flux, and we gave that sum's delta function a Gaussian's standard deviation of 1.4 meV, which is four spacings of the lower half of the modes. The modes have Bose–Einstein statistics, and the structure is frozen at every temperature. Anharmonicity, the long free paths of sound waves, any electrons' heat and a film's interfaces are left out.", "known_error": "It usually reads low, and it failed its check on films. For about 55 bulk oxide glasses at room temperature, it gave a median 0.8 of the measured value, and 0.65 to 1.1 for eight in ten. About a quarter of those were measured as diffusivities, which we multiplied by our own heat capacities. For 19 oxide and nitride films the median was 0.8 too, but that range was 0.5 to 1.6, and it predicted the changes between one laboratory's films no better than assuming none. In–Zn and In–Ga–Zn oxides read 0.45 to 0.75, and no oxide of Hf or Zr could be checked. Other temperatures are nearly unchecked, and the cold values can be much lower still, as Si₃N₄'s was at 100 K.", "at_300_k_w_per_m_k": 0.79, "along_x_y_and_z_at_300_k_w_per_m_k": [0.903, 0.79, 0.678], "by_temperature_w_per_m_k": {"100 K": 0.402, "150 K": 0.552, "200 K": 0.657, "250 K": 0.733, "300 K": 0.79, "400 K": 0.87, "500 K": 0.92, "600 K": 0.953}}, "dielectric_response": {"method": "Perturbation theory in r²SCAN+rVV10 by our DFT code, on a shifted 2×2×2 mesh, with the ions' part from the harmonic modes at Γ. One soft mode can dominate that part in a cell.", "known_error": "These weren't themselves checked against measurements. In 356 oxide cells both constants were a median 2% above those of a method in VASP, whose static constant erred by about 25% against measured oxides. That one was 1.6 to 1.8 times too high for five of nine films with much La or Zr, and only 0.4 to 0.6 of the four highest measured constants, those of Nb₂O₅, SrTa₂O₆, LaLuO₃ and a bismuth borate.", "electronic_dielectric_constant": 2.5, "static_dielectric_constant": 5.94, "mean_born_charges_e": {"La": 3.74, "O": -1.73, "Si": 3.25, "Y": 3.54}}, "run_times": ["r²SCAN+rVV10 relaxation, perturbation theory with a field and Allen–Feldman sums in our DFT code (99 atoms): 426 s on 16 vCPUs (AMD EPYC)."]}